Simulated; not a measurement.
{"molecule": "CoCp(CNMe)", "what": "The cross section and rate for the ionisation of (cyclopentadienyl)(methyl isocyanide)cobalt by electrons, with its polarisability, in the gas", "formula": "C7H8CoN", "ligands": {"Cp": "cyclopentadienyl", "CNMe": "methyl isocyanide"}, "about": "Each species is calculated as one molecule in vacuum, in its lowest form found. Molecules are chosen to fill series, and some have never been made.", "series": ["The ions of MCp(CNMe), in the gas", "The ions of CoCpL (L neutral), in the gas"], "method": {"structure": "The lowest form found of the neutral, a triplet, from starts that the learned potential OrbMol-v2 proposed. It was relaxed in ωB97X-D3(BJ), in PySCF.", "cross_section": "The binary-encounter-Bethe (BEB) model of Kim and Rudd (Phys. Rev. A 50, 3954), a formula with no fitted constant, on the binding and kinetic energies of Hartree–Fock orbitals from PySCF 2.15.1. Those are in def2-TZVP. The level with the largest share (57%) of the orbital that ωB97X-D3(BJ)'s ion lacks is moved to ωB97M-V's vertical ionisation energy, as is any that lies above that, and the others keep Hartree–Fock's energies, which are often too deep. The rates depend strongly on those levels, so they're rougher than the peak. It's the total over all the ions that a collision gives, but leaves out excitation followed by autoionisation. Orbitals of like energies are listed together. Atoms beyond Ne have that basis uncontracted, and SBKJC core potentials, after Huo and Kim (Chem. Phys. Lett. 319, 576). Ionisation from those cores is left out.", "on_G₀W₀'s_levels": "The same sum, on ωB97X-D3(BJ)'s orbitals in that basis, with their binding energies from PySCF's G₀W₀ (density-fitted, by analytic continuation), and with no level moved. Each estimates a band of the photoelectron spectrum, without spin–orbit coupling, though beyond about 20 eV a real band often breaks up into satellites. Levels that DFT puts deeper than 40 eV only keep DFT's energies, and are marked so. A level's make-up is Löwdin's, in the free atoms' orbitals. Each spin has levels of its own, which only roughly stand for the ion's multiplets.", "dipole_and_polarisability": "ωB97M-V without its VV10 term, in PySCF, with all electrons in x2c-TZVPPall and diffuse functions. The polarisability is the electronic part alone, from the dipole in small static fields."}, "checks_against_measurements": ["On 1 measured peak cross section of a transition metal's compound, BEB on Hartree–Fock's levels is off by 0.30 Å² (2.0%), but that is too few to judge. BEB on G₀W₀'s levels is off by 9.7%.", "The rates, and the cross sections away from the peak, aren't checked.", "On 23 measured first photoelectron bands of transition metals' compounds (mostly closed shells), G₀W₀ is off by a mean of 0.25 eV (2.6%) and at most 0.7 eV, which passes the limit of 5% that was set beforehand. Their deeper levels aren't checked.", "On 16 measured polarisabilities (of hydrides, halides, three metallocenes and OsO4), ωB97M-V is off by a mean of 0.31 Å³ (3.6%), which passes the limit of 6% that was set beforehand, as do its trends. It had no case like this one, so this counts as unchecked."], "vertical_ionisation_energy_eV": {"ωB97M-V": 6.19, "PBE0-D3(BJ)": 6.17, "r²SCAN-D4": 6.39, "B2GP-PLYP-D3(BJ)": 6.71}, "Hartree–Fock_orbitals_[binding_eV,kinetic_eV,electrons]": [[7.0, 86.6, 1], [7.1, 43.4, 1], [7.4, 44.8, 1], [8.0, 39.1, 1], [9.0, 100.4, 1], [9.8, 177.7, 1], [10.3, 183.0, 1, "moved to the ionisation energy"], [11.8, 145.5, 1], [12.1, 154.6, 2], [12.6, 165.7, 1], [13.3, 67.4, 1], [13.5, 31.5, 1], [13.5, 38.3, 4], [13.7, 40.3, 2], [13.7, 73.7, 2], [13.8, 106.5, 1], [14.2, 35.0, 2], [14.4, 57.8, 1], [14.9, 108.2, 1], [16.1, 41.9, 1], [16.9, 84.7, 1], [17.8, 29.0, 4], [18.4, 28.6, 2], [19.3, 36.0, 4], [20.6, 43.5, 2], [25.2, 41.5, 4], [28.3, 43.8, 2], [31.0, 38.1, 2], [35.1, 58.2, 2], [74.1, 113.2, 3], [81.1, 115.1, 3], [117.7, 59.8, 1], [123.6, 60.4, 1], [305.6, 435.9, 14], [424.8, 601.7, 2]], "BEB_cross_section_Å²": {"8 eV": 0.325, "10 eV": 1.27, "12 eV": 2.19, "15 eV": 3.9, "20 eV": 7.54, "30 eV": 13.5, "50 eV": 18.9, "70 eV": 20.4, "100 eV": 20.3, "200 eV": 17.0, "500 eV": 10.5, "1000 eV": 6.5}, "its_peak": {"eV": 82, "Å²": 20.6}, "BEB_rate_coefficient_for_Maxwellian_electrons_m³_per_s": {"kT = 2 eV": {"value": 1.4e-15, "with_the_methods'_highest_and_lowest_ionisation_energies": [1.3e-15, 1.4e-15]}, "kT = 3 eV": {"value": 6.9e-15, "with_the_methods'_highest_and_lowest_ionisation_energies": [6.7e-15, 6.9e-15]}, "kT = 5 eV": {"value": 3.3e-14, "with_the_methods'_highest_and_lowest_ionisation_energies": [3.2e-14, 3.3e-14]}, "kT = 10 eV": {"value": 1.5e-13, "with_the_methods'_highest_and_lowest_ionisation_energies": [1.4e-13, 1.5e-13]}}, "on_G₀W₀'s_levels": {"G₀W₀_levels_[binding_eV,kinetic_eV,electrons,make-up]": [[6.3, 132.5, 1, "59% Co 3d, 31% C 2p"], [6.7, 155.6, 1, "73% Co 3d, 25% C 2p"], [6.8, 75.5, 1, "68% C 2p"], [6.9, 78.7, 1, "72% C 2p, 22% Co 3d"], [7.1, 163.0, 1, "77% Co 3d"], [7.9, 190.2, 1, "89% Co 3d"], [8.0, 93.7, 1, "58% C 2p, 39% Co 3d"], [8.2, 74.9, 1, "67% C 2p, 29% Co 3d"], [8.2, 184.3, 2, "86% Co 3d"], [9.3, 131.7, 1, "55% Co 3d, 36% C 2p"], [9.6, 161.5, 1, "72% Co 3d, 23% C 2p"], [12.3, 36.7, 5, "77% C 2p"], [12.6, 34.8, 1, "76% C 2p"], [12.7, 42.0, 5, "51% C 2p, 28% N 2p"], [13.0, 36.2, 2, "68% C 2p, 26% H 1s"], [13.1, 47.1, 1, "62% C 2p, 24% H 1s"], [14.1, 42.1, 1, "54% C 2p, 25% C 2s"], [14.3, 57.4, 1, "48% C 2p, 23% C 2s"], [16.6, 29.0, 6, "52% C 2p, 25% H 1s"], [17.2, 36.7, 4, "48% C 2p, 25% C 2s"], [18.7, 43.7, 2, "33% C 2p, 22% N 2p"], [21.7, 42.2, 4, "55% C 2s, 30% C 2p"], [25.1, 45.7, 2, "40% C 2s, 37% N 2p"], [26.1, 38.7, 2, "63% C 2s, 25% C 2p"], [29.9, 58.7, 2, "50% N 2s, 25% C 2s"], [65.5, 113.5, 3, "100% Co 3p", "DFT's"], [68.3, 114.6, 3, "99% Co 3p", "DFT's"], [103.6, 59.8, 1, "98% Co 3s", "DFT's"], [106.3, 60.2, 1, "98% Co 3s", "DFT's"], [279.7, 435.5, 14, "99% C 1s", "DFT's"], [393.4, 601.1, 2, "99% N 1s", "DFT's"]], "BEB_cross_section_Å²": {"8 eV": 0.408, "10 eV": 1.44, "12 eV": 2.47, "15 eV": 4.94, "20 eV": 9.53, "30 eV": 16.5, "50 eV": 22.5, "70 eV": 24.1, "100 eV": 23.9, "200 eV": 19.8, "500 eV": 12.2, "1000 eV": 7.56}, "its_peak": {"eV": 80, "Å²": 24.2}, "BEB_rate_coefficient_for_Maxwellian_electrons_m³_per_s": {"kT = 2 eV": 1.6e-15, "kT = 3 eV": 8.4e-15, "kT = 5 eV": 4e-14, "kT = 10 eV": 1.8e-13}, "agreement": "Its first level, at 6.26 eV, is 1% above ωB97M-V's vertical ionisation energy. Its peak is 18% above that on Hartree–Fock's levels, and its rate at kT = 3 eV is 22% above theirs."}, "in_ωB97M-V": {"dipole_moment_D": 5.38, "mean_polarisability_Å³": 18.1}, "atoms_in_ωB97X-D3(BJ)_Å": "Co 0.000 0.000 0.000; C 1.356 -0.038 1.695; C 1.010 1.324 1.494; C 1.440 1.701 0.186; C 2.051 0.572 -0.420; C 1.999 -0.517 0.508; H 1.174 -0.617 2.601; H 0.503 1.967 2.213; H 1.320 2.684 -0.270; H 2.495 0.543 -1.416; H 2.436 -1.506 0.366; C -1.707 0.609 -0.386; N -2.755 1.075 -0.596; C -4.016 1.677 -0.835; H -4.498 1.929 0.121; H -3.885 2.596 -1.425; H -4.662 0.983 -1.391", "run_times": ["ωB97X-D3(BJ) relaxations of a neutral species, with its vibrations, and its single points in four functionals and with spin–orbit coupling, and its ions at that structure, its Hartree–Fock orbitals and its dipole in small fields, in PySCF (17 atoms): 2,446 s on 8 vCPUs (AMD EPYC).", "ωB97X-D3(BJ) single points of a neutral and its cation, with the neutral's Hartree–Fock orbitals and G0W0 levels, in PySCF (17 atoms): 534 s on 8 vCPUs (AMD EPYC)."]}